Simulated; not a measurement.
{"formula": "KSH", "space_group": "P2_1/m", "property": "electronic permittivity and Born charges", "method": {"name": "HSE06 perturbation theory, with the ions held, on the structure from r²SCAN", "program": "dft", "known_error": "In our tests of HSE06 on 19 crystals without moments, the electronic permittivity was typically 2% from the measured one, and at worst 35% too low."}, "notes": ["The indices and the reflectance, at normal incidence, hold well below the gap and above the vibrations, and the polarisability is by Clausius and Mossotti's relation. A single permittivity is a mean over directions, and the single index and the reflectance follow from the mean electronic permittivity. The principal indices are listed lowest first, and the birefringence is their spread.", "Tensors have x along a and y in the plane of a and b, and a Born tensor is that of the atom at its site's listed position, with a row for each direction of the field.", "The structure's stability wasn't tested in HSE06.", "The remaining notes are on the crystal's structure and ground state.", "The gap in r²SCAN is typically 20 to 30% too narrow, by our tests."], "values": {"electronic_permittivity": 2.66, "refractive_index": 1.63, "principal_refractive_indices": [1.593, 1.648, 1.652], "birefringence": 0.059, "reflectance_below_the_gap": 0.058, "electronic_polarisability_Å3_per_formula_unit": 5.91, "electronic_permittivity_tensor": [[2.62, 0, -0.09], [0, 2.73, 0], [-0.09, 0, 2.64]], "born_charges_e": [{"site": "K", "mean": 1.11, "tensor": [[1.1, 0, -0.02], [0, 1.13, 0], [-0.03, 0, 1.11]]}, {"site": "H", "mean": 0.04, "tensor": [[-0.02, 0, -0.09], [0, 0.12, 0], [-0.08, 0, 0.01]]}, {"site": "S", "mean": -1.15, "tensor": [[-1.08, 0, 0.11], [0, -1.25, 0], [0.11, 0, -1.12]]}]}, "structure": {"cell": {"a": 4.363, "b": 4.921, "c": 6.588, "beta": 100.96}, "sites": [["K", "2e", 0.2351, 0.25, 0.2622], ["H", "2e", 0.5276, 0.25, 0.8962], ["S", "2e", 0.2578, 0.25, 0.7578]], "relaxed_in": "r²SCAN", "starting_structure": "a calculated one from the Materials Project"}, "ground_state": {"method": "r²SCAN", "program": "dft", "energy_above_hull_meV_per_atom": 0, "magnetic_order": "none"}, "run_times": {"this_property": ["HSE06 single point (6 atoms, 24 k-points): 7 s on 16 vCPUs (AMD EPYC).", "HSE06 DFPT permittivity and Born charges with their ground state (6 atoms, 24 k-points, 64-point k-mesh for the field's response in a reduced basis, 480-point k-mesh for the sum of the electric susceptibility, 18-point k-mesh for the exact exchange in that response): 11 min on 16 vCPUs (AMD EPYC).", "Together these used 3.0 vCPU-hours."]}}